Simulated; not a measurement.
{"formula": "Na2TlPuO6", "space_group": "P2_1/c", "property": "altermagnetism and spin splitting", "method": {"name": "r²SCAN", "program": "dft", "known_error": "Its classing of a given order agreed with a second analysis for all 137 antiferromagnets in our tests, so it is as sure as the calculated order and structure."}, "notes": ["These values belong to the calculated collinear order, which may well not be the real one, and another order would have others.", "The values leave out spin–orbit coupling.", "The remaining notes are on the crystal's structure and ground state.", "A partly filled 5f shell has several states in r²SCAN, and a calculation can end in one that is up to 0.1 eV per atom above the lowest, with another gap and another ranking of the magnetic orders.", "The moments on plutonium are the spins alone, without the orbital moment, which opposes the spin and is usually as large or larger. The real moments on plutonium, and their order, may be quite different, or they may vanish.", "r²SCAN puts the filled 5f levels of plutonium too high and the empty ones too low, so the real gap may be much wider than r²SCAN's, as it was by 1.5 to 2 eV in our tests of three dioxides.", "With spin–orbit coupling a gap in r²SCAN is usually too narrow, so it needn't be nearer the real one than the gap without.", "r²SCAN can choose the wrong magnetic order, or give one to a crystal that really has none."], "caution": "The crystal's structure or ground state is in some doubt; see the notes after the results.", "values": {"is_altermagnet": false, "largest_spin_moment_within_a_sphere_μB": 1.06, "best_other_order_less_best_altermagnet_meV_per_magnetic_atom": -0.7}, "structure": {"cell": {"a": 5.722, "b": 5.752, "c": 9.953, "beta": 123.49}, "sites": [["Na", "4e", 0.2171, 0.0394, 0.7335], ["Tl", "2a", 0, 0, 0], ["Pu", "2d", 0.5, 0, 0.5], ["O", "4e", 0.1421, 0.209, 0.4519], ["O", "4e", 0.2556, 0.7365, 0.4221], ["O", "4e", 0.3968, 0.0639, 0.2846]], "relaxed_in": "r²SCAN", "starting_structure": "a calculated one from the Alexandria database"}, "ground_state": {"method": "r²SCAN", "program": "dft", "energy_above_hull_meV_per_atom": 48, "magnetic_order": "antiferromagnetic"}, "notes_on_the_results": {"notes": ["In the calculated order, spins are opposed in all of the Pu–Pu pairs at 5.72 Å and in 2/3 at 5.75 Å. The real crystal's pattern can be another.", "It isn't an altermagnet, since a translation takes one spin's atoms to the other's, which makes the two spins' bands the same at every k-point. Of the orders that were searched, the best altermagnet lies 0.7 meV per Pu higher. That compares the best order of each sort on the structure and k-points of the search's rougher runs, and so leaves out what each gains by relaxing.", "The remaining notes are on the crystal's structure and ground state.", "The ground state's band edges weren't searched for again with spin–orbit coupling, so its gap with that may be too wide."]}}